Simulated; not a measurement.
{"reaction": "Ru(PhEt)(chd) → Ru(PhEt) + chd", "what": "Loss of chd from (1,3-cyclohexadiene)(ethylbenzene)ruthenium as a neutral molecule, in the gas", "ligands": {"PhEt": "ethylbenzene", "chd": "1,3-cyclohexadiene"}, "about": "Each species is calculated as one uncharged molecule in vacuum, in its lowest form found, whatever its form in a real solid, liquid or vapour. Molecules are chosen to fill series, and some have never been made.", "series": ["Loss of L from Ru(PhEt)L as a neutral molecule, in the gas"], "method": {"program": "The DFT code, in Gaussian basis sets, with all electrons and scalar relativity (X2C).", "structures": "Shapes, conformers and spins were searched with the learned potential OrbMol-v2. The lowest few of each spin were then relaxed in PBE0-D3(BJ), which also gave the harmonic vibrations. That used x2c-TZVPPall on C and H, and the energies' basis on other atoms.", "energies": "Single points on those structures, each with a search for lower electronic states, in x2c-TZVPPall (quadruple zeta from K on) with added diffuse functions, and with no counterpoise correction. Open shells are unrestricted, and so is a singlet where that lowers it. Each species has the spin that is lowest in ωB97M-V, which is the main method. ωB97M(2) is a double hybrid. Its second-order term can fail badly for a partly filled d shell, above all in the first row.", "CCSD(T)": "On restricted Hartree–Fock orbitals, in x2c-TZVPPall, plus MP2's change on going to x2c-QZVPPall with added diffuse functions. Hf to Hg instead have cc-pwCVTZ-PP and cc-pwCVQZ-PP, with core potentials. The valence is correlated, with any shells just under it, and the rest is frozen. It isn't extrapolated to a complete basis.", "thermal_terms": "An ideal gas at 1 bar, of rigid rotors with PBE0-D3(BJ)'s unscaled harmonic vibrations. The entropy of modes under about 100 cm⁻¹ is damped by Grimme's formula. Only one conformer counts, so entropies and free energies of floppy molecules are rough. All the methods share these terms, and the spin–orbit shift.", "charges_and_bond_orders": "Intrinsic charges and spin populations come from the DFT code's own form of intrinsic atomic orbitals, and bond orders are Wiberg–Mayer indices in similar orbitals.", "spin_orbit_coupling": "Its shift is that of self-consistent two-component PBE0, in a triple-zeta basis with spin–orbit core potentials on heavy atoms. A light degenerate radical has its first-order lowering instead, and a free F, Cl or Br atom has its hydride's shift plus that lowering (an atom's from the DFT code's built-in PBE atom)."}, "check_against_measurements": "This reaction counts as unchecked, as the check had too few cases like it. On 25 measured binding enthalpies of neutral ligands (mostly CO on transition metals, and amines and ethers on group 13), ωB97M-V is off by a mean of 13 kJ/mol (12%), and misses the marks that were set beforehand.", "check_of_the_search": "Of 139 random reactions that were searched again, with 2.5 times the effort and other random starts, 0 of 263 species and 2 of 32 saddles came out over 4 kJ/mol lower. The largest fall in a barrier was 41 kJ/mol (13%). The reaction enthalpies moved by a mean of 0.1 kJ/mol (0.04%). That leaves out 1 whose repeat hadn't ended.", "doubts": ["Some of these results are doubtful; see the notes after them."], "products_less_reactants": {"enthalpy_at_298_K_kJ_per_mol": {"ωB97M-V": 337.2, "PBE0-D3(BJ)": 347.4, "r²SCAN-D4": 362.5, "ωB97M(2)": 403.9, "CCSD(T)": 380.7}, "agreement": "The 5 values agree on its sign. They span 67 kJ/mol, or 20% of ωB97M-V's.", "its_parts_kJ_per_mol": {"ωB97M-V electronic energy": 343.8, "spin–orbit shift": -0.5, "PBE0-D3(BJ) zero-point energy": -8.5, "heating to 298 K": 2.3}, "PBE0-D3(BJ)_entropy_at_298_K_J_per_mol_K": 211, "ωB97M-V_Gibbs_energy_at_1_bar_kJ_per_mol": {"298 K": 274, "500 K": 230, "700 K": 186}, "D3(BJ)_dispersion's_part_of_PBE0's_value_kJ_per_mol": 23.3}, "the_broken_bond_in_PBE0-D3(BJ)": {"ligand": "chd", "binds": "by 4 of its 4 possible donor atoms", "distances_Å": {"Ru–C": [2.118, 2.122, 2.143, 2.153]}, "sum_of_those_bonds'_orders": 1.97, "ligand's_intrinsic_charge_e": -0.41, "ligand's_Bader_charge_e": -0.42, "electronic_energy_to_part_the_unrelaxed_fragments_kJ_per_mol": 547, "their_relaxation_afterwards_kJ_per_mol": {"the rest": -4, "the ligand": -187}}, "repeat_with_ωB97M-V's_structures": {"reaction": {"enthalpy_at_298_K_kJ_per_mol": {"ωB97M-V": 335.4, "PBE0-D3(BJ)": 345.6, "r²SCAN-D4": 361.5, "ωB97M(2)": 401.7}, "change_from_the_first_kJ_per_mol": {"ωB97M-V electronic energy": 0.2, "zero-point energy": -2.1}}}, "ceilings_on_the_rate": {"method": "A rough ceiling, as no path was searched: the equilibrium constant, times the rate at which the two products would rejoin if every collision of hard spheres 5 Å across did so, and at most kT/h. A barrier to rejoining, a change of spin or the need to line up makes the real rate lower, perhaps by powers of ten. It's the forward rate alone, in the high-pressure limit, so a small molecule at a reactor's pressure can be far slower, and a surface far faster. The rates aren't checked against measurements, and an error of 10 kJ/mol changes one 8-fold at 300 °C. The methods share their entropies, whose error can be tenfold too, and isn't in the spread.", "200 °C": {"log10_of_the_rate_per_s": {"ωB97M-V": -16.3, "PBE0-D3(BJ)": -17.5, "r²SCAN-D4": -19.1, "ωB97M(2)": -23.7, "CCSD(T)": -21.1}, "spread_across_methods_in_powers_of_ten": 7.4, "in_ωB97M-V": {"set_by": "the products' parting", "ΔH_kJ_per_mol": 335, "log10_of_the_prefactor_of_exp(−ΔH/RT)_per_s": 20.7}}, "300 °C": {"log10_of_the_rate_per_s": {"ωB97M-V": -9.8, "PBE0-D3(BJ)": -10.8, "r²SCAN-D4": -12.1, "ωB97M(2)": -15.9, "CCSD(T)": -13.8}, "spread_across_methods_in_powers_of_ten": 6.1, "in_ωB97M-V": {"set_by": "the products' parting", "ΔH_kJ_per_mol": 334, "log10_of_the_prefactor_of_exp(−ΔH/RT)_per_s": 20.6}}, "400 °C": {"log10_of_the_rate_per_s": {"ωB97M-V": -5.3, "PBE0-D3(BJ)": -6.1, "r²SCAN-D4": -7.3, "ωB97M(2)": -10.5, "CCSD(T)": -8.7}, "spread_across_methods_in_powers_of_ten": 5.2, "in_ωB97M-V": {"set_by": "the products' parting", "ΔH_kJ_per_mol": 333, "log10_of_the_prefactor_of_exp(−ΔH/RT)_per_s": 20.5}}}, "species": [{"species": "Ru(PhEt)(chd)", "name": "(1,3-cyclohexadiene)(ethylbenzene)ruthenium", "formula": "C14H18Ru", "spin": "singlet", "spins_tried": ["singlet", "triplet"], "starts_relaxed": {"by the learned potential": 38, "by DFT, until clearly higher": 5}, "in_PBE0-D3(BJ)": {"bonds_to_the_centre": [{"ligand": "PhEt", "count": 1, "binds": "by 6 of its 6 possible donor atoms", "distances_Å": {"Ru–C": [2.192, 2.197, 2.201, 2.208, 2.21, 2.235]}, "sum_of_those_bonds'_orders": 1.83, "ligand's_intrinsic_charge_e": -0.17}, {"ligand": "chd", "count": 1, "binds": "by 4 of its 4 possible donor atoms", "distances_Å": {"Ru–C": [2.118, 2.122, 2.143, 2.153]}, "sum_of_those_bonds'_orders": 1.97, "ligand's_intrinsic_charge_e": -0.41}], "angles_degrees": {"PhEt–Ru–chd": [176]}, "centre's_charge_e": {"intrinsic": 0.58, "Bader": 0.62}, "dipole_moment_D": 1.98, "highest_filled_level_eV": -5.34, "orbital_gap_eV": 5.06, "zero_point_energy_kJ_per_mol": 745.1, "entropy_at_298_K_J_per_mol_K": 487, "strongest_harmonic_infrared_bands_[cm⁻¹,km/mol]": [[3001, 30], [3016, 157], [3080, 39], [3129, 114], [3197, 34]], "atoms_Å": "Ru 0.000 0.000 0.000; C -0.854 -3.108 3.376; C -0.047 -2.541 2.214; C -0.667 -1.296 1.659; C -1.607 -1.370 0.605; C -2.183 -0.181 0.090; C -1.854 1.077 0.629; C -0.883 1.157 1.652; C -0.323 -0.027 2.186; H -0.927 -2.385 4.191; H -0.390 -4.014 3.769; H -1.870 -3.356 3.062; H 0.972 -2.319 2.541; H 0.036 -3.283 1.416; H -1.862 -2.330 0.176; H -2.857 -0.240 -0.755; H -2.282 1.977 0.208; H -0.578 2.120 2.039; H 0.430 0.035 2.962; C 1.968 -1.727 -1.567; C 0.992 -1.213 -2.624; C 0.301 0.038 -2.131; C 1.054 1.073 -1.496; C 1.965 0.599 -0.517; C 1.947 -0.822 -0.357; H 2.987 -1.791 -1.972; H 1.700 -2.740 -1.257; H 1.510 -1.008 -3.570; H 0.236 -1.970 -2.849; H -0.533 0.369 -2.746; H 0.883 2.131 -1.653; H 2.532 1.274 0.113; H 2.485 -1.207 0.507"}}, {"species": "Ru(PhEt)", "name": "(ethylbenzene)ruthenium", "formula": "C8H10Ru", "spin": "triplet", "⟨S²⟩_in_ωB97M-V": 2.02, "spins_tried": ["singlet", "triplet", "quintet"], "electronic_energies_of_other_low_spins_over_this_one_kJ_per_mol": {"broken-symmetry singlet (a mixture of spins, with ⟨S²⟩ = 1.01 in ωB97M-V)": {"ωB97M-V": 30.1, "PBE0-D3(BJ)": 33.8, "r²SCAN-D4": 32.5, "ωB97M(2)": 28.7}}, "starts_relaxed": {"by the learned potential": 150, "by DFT, until clearly higher": 7}, "in_PBE0-D3(BJ)": {"bonds_to_the_centre": [{"ligand": "PhEt", "count": 1, "binds": "by 6 of its 6 possible donor atoms", "distances_Å": {"Ru–C": [2.215, 2.215, 2.222, 2.227, 2.227, 2.24]}, "sum_of_those_bonds'_orders": 2.14, "ligand's_intrinsic_charge_e": -0.39}], "centre's_charge_e": {"intrinsic": 0.39, "Bader": 0.34}, "centre's_intrinsic_spin_population": 1.85, "dipole_moment_D": 0.66, "highest_filled_level_eV": -4.7, "orbital_gap_eV": 3.06, "zero_point_energy_kJ_per_mol": 414.5, "entropy_at_298_K_J_per_mol_K": 396, "strongest_harmonic_infrared_bands_[cm⁻¹,km/mol]": [[791, 15], [845, 37], [3047, 48], [3124, 64], [3204, 18]], "atoms_Å": "Ru 0.000 0.000 0.000; C 1.121 2.036 -4.086; C 0.453 2.034 -2.715; C 0.657 0.737 -1.990; C -0.245 -0.348 -2.174; C -0.014 -1.600 -1.549; C 1.131 -1.788 -0.737; C 2.038 -0.716 -0.544; C 1.803 0.535 -1.171; H 0.963 2.986 -4.600; H 0.719 1.239 -4.715; H 2.196 1.874 -3.995; H 0.852 2.852 -2.109; H -0.619 2.220 -2.826; H -1.120 -0.210 -2.799; H -0.714 -2.413 -1.695; H 1.308 -2.742 -0.257; H 2.912 -0.851 0.081; H 2.502 1.351 -1.026"}}, {"species": "chd", "name": "1,3-cyclohexadiene", "formula": "C6H8", "smiles": "C1=CCCC=C1", "spin": "singlet"}], "notes_on_the_results": {"doubts": ["ωB97M-V's reaction energy is 44 kJ/mol below CCSD(T)'s 387 (both electronic), so the main value is unsure.", "The reaction energy by ωB97M(2) lies 41 kJ/mol outside the range of ωB97M-V, PBE0-D3(BJ) and r²SCAN-D4. Either side may be wrong, as where one determinant describes a species badly."]}, "run_times": ["search over shapes, conformers and spins, with the learned potential OrbMol-v2, 3 runs (14 to 33 atoms): 26 to 391 s each on 4 vCPUs (AMD EPYC).", "PBE0-D3(BJ) relaxations and vibrations, in the DFT code (33 atoms): 629 s on 16 vCPUs (AMD EPYC).", "single points in four functionals, with PBE0's charges and bond orders, in the DFT code, 2 runs (33 atoms): 288 to 520 s each on 16 vCPUs (AMD EPYC, Intel Xeon).", "PBE0-D3(BJ) relaxations and vibrations, in the DFT code (19 atoms): 1,925 s on 8 vCPUs (AMD EPYC).", "single points in four functionals, with PBE0's charges and bond orders, in the DFT code, 3 runs (19 atoms): 334 to 1,338 s each on 8 vCPUs (AMD EPYC, Intel Xeon).", "PBE0-D3(BJ) relaxations and vibrations, in the DFT code (14 atoms): 26 s on 4 vCPUs (AMD EPYC).", "single points in four functionals, with PBE0's charges and bond orders, in the DFT code, 2 runs (14 atoms): 58 to 64 s each on 4 vCPUs (AMD EPYC).", "PBE0 single points without and with spin–orbit coupling, in the DFT code (33 atoms): 20 s on 16 vCPUs (AMD EPYC).", "CCSD(T) in a triple-zeta basis, and MP2 in a quadruple-zeta one, in the DFT code, 2 runs (19 to 33 atoms): 121 to 146 s each on one H200.", "PBE0 single points without and with spin–orbit coupling, in the DFT code (19 atoms): 171 s on 8 vCPUs (AMD EPYC).", "PBE0 single points without and with spin–orbit coupling, in the DFT code (14 atoms): 6 s on 4 vCPUs (AMD EPYC).", "CCSD(T) in a triple-zeta basis, and MP2 in a quadruple-zeta one, in the DFT code (14 atoms): 39 s on 16 vCPUs (AMD EPYC).", "PBE0-D3(BJ) single points of the two unrelaxed fragments, in the DFT code (19 atoms): 21 s on 8 vCPUs (AMD EPYC).", "ωB97M-V relaxation and vibrations, in the DFT code (33 atoms): 486 s on 32 vCPUs (Intel Xeon).", "ωB97M-V relaxation and vibrations, in the DFT code (19 atoms): 457 s on 16 vCPUs (AMD EPYC).", "ωB97M-V relaxation and vibrations, in the DFT code (14 atoms): 152 s on 8 vCPUs (Intel Xeon)."]}